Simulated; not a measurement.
{"material": "amorphous Zn₆₆Ga₃₄ oxide", "family": "amorphous oxide semiconductors", "design": {"base": "Zn", "second": "Ga", "second_percent": 34, "third": null, "third_percent": 0, "fourth": null, "fourth_percent": 0}, "nominal_atomic_percent": {"Ga": 15.67, "O": 53.92, "Zn": 30.41}, "method": "One cell of this glass, which learned potentials quenched from the melt and DFT then relaxed. One cell's values scatter about the glass's. Springs kept the hot anions from pairing. So fast a quench leaves more disorder than a real glass has, and the composition may really crystallise or unmix. VASP then calculated the cells in r²SCAN+rVV10 at one k-point, without spin. A cell counts as relaxed if no force is over 0.15 eV/Å. A learned potential proposes how the ions follow a strain or a field, and directions in which it slides are pinned. That can leave one cell's modulus a fifth too high. The moduli are Voigt's averages, an upper bound. Neighbours are counted within 1.32 times the cation's usual distance to its three nearest anions, and their means are over the cations. The mean bond length averages each kind of bond's median. The formation energy is from the elements' crystals and molecules, whose runs had their own cutoff and k-meshes, with no correction. The electrons' responses are plain r²SCAN's. The spectrum is of independent electrons on a finer mesh, with the empty bands raised by HSE06's shift. Tauc's line is fitted where α is 30,000 to 200,000 per cm, and no gap is given where it ends well below the cells' lowest transitions. The index is at 633 nm, from ε∞ in a finite field, with that spectrum's dispersion.", "check_against_measurements": {"summary": "Against measurements on dense films and bulk glasses of oxides and oxynitrides, this method's mean error, and its root-mean-square error in a change, were: density 1% low and 5% (45 cases); Young's modulus 18% low and 21% (29 cases); index 1% high and 3% (34 cases); dielectric constant κ 3% low and 37% (76 cases); Tauc gap 13% low and 23% (31 cases, and 1 with no value). Over amorphous materials of all sorts, they were 1% high and 2% for 50 bond lengths, and 1% high and 13% for 53 coordination numbers. No formation energy or thermal conductivity was compared.", "properties": {"density": {"bar": "met", "least_change_taken_as_resolved": "12%"}, "Young's modulus": {"bar": "missed, with an error in a change of 21% (23% among films), against a bar of 11% and 64% for predicting no change", "least_change_taken_as_resolved": "26%"}, "refractive index": {"bar": "missed, with an error in a change of 4.1% among films, against a bar of 3.5% and 19% for predicting no change", "least_change_taken_as_resolved": "7%"}, "dielectric constant κ": {"bar": "missed, with an error in a change of 37% (45% among films), against a bar of 15% and 90% for predicting no change", "least_change_taken_as_resolved": "57%"}, "mean bond length": {"bar": "missed, with an error in a change of 2.7% among films, against a bar of 2% and 22% for predicting no change", "least_change_taken_as_resolved": "4%"}, "mean coordination number": {"bar": "missed, with an error in a change of 13% (15% among films), against a bar of 10% and 69% for predicting no change", "least_change_taken_as_resolved": "17%"}}}, "atoms_in_the_cell": {"Ga": 16, "O": 55, "Zn": 31}, "density_g_per_cm3": 5.49, "youngs_modulus_gpa": 100.258, "mean_coordination": 4.234, "mean_bond_length_angstrom": 1.945, "formation_energy_ev_per_atom": -1.722, "bulk_modulus_gpa": 98.237, "shear_modulus_gpa": 37.694, "failures": [], "structure_from_the_learned_potential": {"cubic_cell_side_angstrom": 10.728, "positions_angstrom": {"Ga": [[9.078, 3.579, 0.5], [5.092, 10.473, 2.662], [1.76, 9.776, 9.937], [4.233, 7.894, 0.32], [6.666, 6.48, 3.233], [1.532, 6.377, 0.085], [2.342, 9.135, 6.867], [3.402, 6.439, 6.863], [9.113, 0.152, 10.46], [8.601, 4.112, 3.643], [5.98, 7.174, 8.627], [7.052, 5.617, 6.128], [4.128, 8.288, 4.417], [10.201, 8.434, 5.376], [0.484, 4.034, 8.647], [8.224, 5.108, 8.977]], "O": [[2.573, 0.859, 10.031], [6.89, 10.591, 2.973], [2.69, 5.294, 5.649], [3.887, 8.146, 6.232], [3.547, 10.696, 7.158], [6.257, 9.02, 8.866], [10.328, 3.577, 4.058], [0.692, 6.067, 1.72], [5.551, 0.724, 10.065], [7.871, 5.643, 4.432], [9.366, 1.268, 6.216], [4.31, 2.289, 4.851], [6.68, 10.669, 5.945], [7.328, 4.162, 10.368], [0.09, 2.93, 1.144], [4.658, 3.512, 10.503], [5.534, 5.174, 2.558], [1.154, 9.389, 5.381], [1.765, 4.996, 9.577], [7.362, 2.768, 3.621], [1.12, 9.925, 8.162], [10.689, 6.843, 4.545], [4.04, 10.127, 4.162], [8.176, 9.508, 0.536], [7.805, 4.541, 7.353], [6.76, 7.288, 6.859], [9.404, 0.586, 2.969], [1.579, 0.915, 2.931], [2.635, 3.954, 2.946], [4.586, 1.39, 2.049], [4.53, 6.036, 8.251], [6.283, 2.098, 7.865], [7.881, 7.35, 2.152], [1.738, 7.301, 7.289], [5.882, 7.817, 4.174], [0.208, 10.688, 0.164], [3.255, 6.425, 0.751], [10.471, 8.591, 2.507], [8.82, 10.682, 8.648], [1.573, 1.878, 5.946], [3.475, 3.215, 7.683], [0.092, 4.431, 6.933], [7.994, 6.931, 9.232], [8.656, 9.125, 4.684], [8.863, 4.747, 1.937], [5.083, 9.123, 1.384], [9.654, 8.183, 7.131], [0.877, 7.992, 10.193], [9.793, 4.515, 9.744], [5.533, 4.707, 5.625], [3.066, 7.334, 3.335], [0.593, 2.174, 8.703], [8.357, 1.771, 0.382], [3.462, 8.974, 9.746], [5.759, 6.857, 10.571]], "Zn": [[0.834, 5.834, 5.891], [7.646, 7.535, 0.281], [5.621, 3.548, 4.033], [2.473, 1.545, 7.916], [10.66, 2.003, 2.95], [3.617, 4.458, 9.194], [7.696, 1.059, 7.299], [7.681, 1.443, 2.208], [6.905, 8.765, 5.572], [0.863, 4.294, 2.406], [8.134, 8.787, 8.134], [10.501, 0.56, 7.682], [8.446, 9.286, 2.654], [4.074, 1.661, 0.234], [1.718, 0.378, 4.772], [0.249, 7.893, 8.412], [6.358, 2.516, 9.725], [1.01, 1.826, 10.625], [5.707, 4.938, 0.579], [10.527, 2.821, 5.916], [9.677, 6.64, 2.342], [0.348, 10.305, 2.122], [1.238, 7.588, 3.193], [3.205, 2.15, 3.101], [2.852, 3.402, 5.739], [6.347, 9.919, 0.069], [8.305, 0.403, 4.705], [4.84, 0.556, 5.688], [5.317, 3.37, 6.951], [4.699, 10.301, 8.692], [3.538, 5.598, 2.617]]}}, "structure_relaxed_by_dft": {"cubic_cell_side_angstrom": 10.675, "positions_angstrom": {"Ga": [[9.04, 3.568, 0.506], [5.047, 10.433, 2.676], [1.744, 9.733, 9.887], [4.196, 7.842, 0.322], [6.626, 6.447, 3.218], [1.492, 6.329, 0.098], [2.335, 9.059, 6.853], [3.401, 6.355, 6.811], [9.062, 0.15, 10.399], [8.555, 4.06, 3.659], [5.956, 7.148, 8.599], [7.012, 5.603, 6.099], [4.1, 8.258, 4.422], [10.163, 8.41, 5.317], [0.493, 4.002, 8.583], [8.193, 5.067, 8.91]], "O": [[2.571, 0.864, 9.982], [6.846, 10.536, 2.977], [2.662, 5.28, 5.543], [3.897, 8.087, 6.239], [3.525, 10.645, 7.127], [6.233, 8.992, 8.839], [10.308, 3.576, 4.043], [0.667, 6.047, 1.736], [5.548, 0.727, 10.036], [7.856, 5.625, 4.42], [9.293, 1.281, 6.176], [4.291, 2.288, 4.838], [6.644, 10.624, 5.935], [7.287, 4.145, 10.306], [0.101, 2.922, 1.161], [4.632, 3.491, 10.467], [5.506, 5.12, 2.559], [1.196, 9.299, 5.321], [1.752, 4.957, 9.538], [7.326, 2.702, 3.669], [1.1, 9.855, 8.109], [10.602, 6.79, 4.469], [3.955, 10.114, 4.179], [8.139, 9.447, 0.541], [7.742, 4.468, 7.296], [6.739, 7.274, 6.83], [9.347, 0.603, 2.924], [1.609, 0.898, 2.881], [2.624, 3.932, 2.968], [4.633, 1.432, 2.056], [4.542, 5.966, 8.206], [6.165, 2.072, 7.796], [7.854, 7.313, 2.157], [1.728, 7.21, 7.261], [5.852, 7.81, 4.141], [0.21, 10.643, 0.148], [3.235, 6.353, 0.742], [10.423, 8.566, 2.511], [8.772, 10.625, 8.582], [1.577, 1.816, 5.869], [3.397, 3.245, 7.628], [0.067, 4.412, 6.88], [7.976, 6.894, 9.176], [8.613, 9.107, 4.658], [8.781, 4.711, 1.953], [5.009, 9.092, 1.399], [9.611, 8.116, 7.071], [0.853, 7.953, 10.159], [9.763, 4.499, 9.698], [5.465, 4.748, 5.572], [3.074, 7.328, 3.287], [0.582, 2.138, 8.634], [8.301, 1.771, 0.359], [3.445, 8.919, 9.676], [5.745, 6.831, 10.545]], "Zn": [[0.808, 5.817, 5.847], [7.664, 7.47, 0.287], [5.577, 3.538, 4.001], [2.461, 1.544, 7.86], [10.645, 1.979, 2.979], [3.599, 4.447, 9.178], [7.644, 1.083, 7.282], [7.601, 1.442, 2.17], [6.875, 8.742, 5.536], [0.859, 4.288, 2.424], [8.097, 8.746, 8.07], [10.447, 0.528, 7.589], [8.406, 9.243, 2.638], [4.056, 1.655, 0.247], [1.922, 0.304, 4.707], [0.234, 7.821, 8.376], [6.326, 2.508, 9.661], [1.006, 1.836, 10.572], [5.684, 4.916, 0.581], [10.496, 2.784, 5.881], [9.625, 6.581, 2.512], [0.341, 10.27, 2.095], [1.256, 7.578, 3.147], [3.196, 2.143, 3.068], [2.794, 3.388, 5.659], [6.306, 9.853, 0.094], [8.23, 0.448, 4.656], [4.841, 0.609, 5.72], [5.242, 3.406, 6.909], [4.698, 10.279, 8.647], [3.52, 5.568, 2.616]]}}, "run_times": ["melt and quench on the learned potential PET-MAD-S 1.6 (with VASP's single points, to correct its pressure), 6 runs (102 atoms): 2,185 to 4,618 s each on 16 vCPUs (AMD EPYC, Intel Xeon).", "r²SCAN+rVV10 relaxation in VASP, 6 runs (102 atoms): 871 to 1,186 s each on 16 vCPUs (AMD EPYC, Intel Xeon).", "r²SCAN response to a field in VASP, 4 runs (102 atoms): 1,265 to 4,099 s each on 16 vCPUs (AMD EPYC, Intel Xeon).", "r²SCAN+rVV10 force constants in VASP, 4 runs (102 atoms): 1,120 to 1,651 s each on 16 vCPUs (AMD EPYC, Intel Xeon).", "r²SCAN+rVV10 elastic constants in VASP, 6 runs (102 atoms): 2,053 to 3,114 s each on 16 vCPUs (AMD EPYC, Intel Xeon).", "HSE06 levels in VASP, 4 runs (102 atoms): 261 to 284 s each on 16 vCPUs (AMD EPYC, Intel Xeon).", "r²SCAN optical spectrum in VASP, 4 runs (102 atoms): 2,298 to 3,134 s each on 16 vCPUs (AMD EPYC, Intel Xeon)."]}